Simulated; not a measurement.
{"property": "capture of carriers at a defect's level", "host": "germanium", "formula": "Ge", "space_group": "Fd-3m", "defect": "a vacancy of Ge next to an interstitial O", "symbol": "v_Ge–O_i", "level": "(-1/-2)", "series": ["Capture at the levels of v_Ge–O_i in germanium", "Capture at the (-1/-2) level of v_Ge in germanium, alone and with a neighbouring defect", "Capture at the (-1/-2) level of O_i in germanium, alone and with a neighbouring defect"], "method": "Every value is calculated by DFT, and not measured, in our plane-wave PAW DFT code. Each is under its method's name: the screened hybrid HSE06; DD-r²SCAN, which is r²SCAN with a share of 1/ε∞ = 0.065 of unscreened exact exchange; the middle-range hybrid HISS; or plain r²SCAN, whose gap is too narrow. The cell has 216 sites, on the measured lattice (at 298 K, doi:10.1107/S0021889875010965), with a shifted 2×2×2 k-mesh and smooth cutoffs centred on 510 eV (HSE06 and HISS) and 540 eV (DD-r²SCAN and r²SCAN). The defect's runs and the band edges take large frozen cores for Ge. Each charge's start came from a search of many sites, shapes and spins in r²SCAN and HSE06, on an earlier build. HSE06 relaxed those starts. To find two states that a downhill path joins, one charge's structure is then given the other charge and relaxed. Each method relaxed both states at those spins, and followed each along the line through the minima, with closed shells kept unpolarised. Lower electronic states were searched for at both minima's structures, and not at the other points. The points take a looser SCF tolerance than the default, which moved a test's energy by under 0.2 meV. Where the carrier leaves its orbital on the defect, the difference of the two curves is extended as a straight line. Levels have Kumagai and Oba's correction (Phys. Rev. B 89, 195205), and count from that method's own band edges. Cross-sections follow Alkauskas, Yan and Van de Walle (Phys. Rev. B 90, 075202), on each method's anharmonic curves. All take HSE06's electron–phonon coupling with the bands within 26 meV of the edge, uncorrected for the cell's charge, and a point charge's Sommerfeld factor at HSE06's harmonic mean mass. That analysis is by our own code. There is no spin–orbit coupling, dispersion term, vibrational entropy or narrowing of the gap by vibrations.", "lab_check": {"result": "This kind missed most of the marks that were set before it was compared with measurements. Only its levels passed. The figures are HSE06's, mostly for Si, Ge and GaN, and no gate oxide or silicon nitride was checked.", "levels": "Passed in HSE06 and DD-r²SCAN, and missed in the other two. 55 of 57 were found, and missed by 0.13 eV on average (10% of the gap), and by up to 0.67. DD-r²SCAN's missed by 0.13, HISS's by 0.18 and r²SCAN's by 0.28. Differences within a host missed by 0.14 eV, which is 90% of their mean size, though those over 0.2 eV had the right sign in 93% of pairs. The only three in oxides (Ga₂O₃ and ZnO) were all about 0.4 eV too shallow (34 to 71% of their depth). HSE06's gaps of GaN and AlN are 8% too narrow, and the other hybrids' 5 to 16% too wide. Oxides' gaps may be further off.", "relaxation_energies": "Missed. 20 were too large by 0.17 eV on average (53% of the measured mean), as an offset and not a factor, and the other hybrids' were larger still. In GaN about 0.07 eV of that comes from how the measured ones are defined. Changes within a host were good to 28%, and those over 0.1 eV had the right sign in 96% of pairs. Ten phonon energies were 37% too low, largely as they leave out the ions beyond the cell.", "light": "Missed. All 16 energies were too low, by 0.45 eV on average (17%; DD-r²SCAN's missed by 12% and HISS's by 11%) and by up to 1.3 in ZnO, though changes over 0.2 eV within a host all had the right sign. Ten widths in GaN were within 11% on average, but their order was unreliable.", "cross_sections": "Missed badly. 30 of 44 got a value. The 16 that release under three times their relaxation energy were off by a median factor of 10, and by up to 10⁵. The other 14 were off by a median factor of about 6,000, and by up to 10¹⁰ or more, nearly all too low, as were all 7 at attractive centres.", "barriers": "Missed. The cross-sections' own had a value for only 11, which missed by 0.02 eV on average, or as much as their size. Of the 16 classical barriers on the curves, 8 were under 0.1 eV, and the rest were 0.12 to 2.3 eV. So a high barrier or a small cross-section here doesn't show that the real capture is slow."}, "known_error": "A random sample, of 69 levels of 25 defects, was repeated in HSE06 in a cell about twice as large, at one k-point. In gaps over 2 eV the levels moved by 0.3% of the gap on average, the relaxation energies by 1.5% of their mean and the barriers by 5% of theirs. In narrower gaps those were 1.3%, 7% and 27%, the last mostly in a few cases. Cross-sections typically moved under twofold, but at worst by over 10⁵ (in Ge). By the later, fuller set of those repeats, about one in nine distances between the minima, and one in seven Huang–Rhys factors, moved by 10% or more. Searching 26 crossings in all coordinates changed their barriers by about 20% of their mean, and lowered 5 by over 0.1 eV. In a small cell, VASP's HSE06 repeated 172 sums of the two relaxation energies to 0.3% of their mean in the wider gaps, and to 0.5% in the narrower. In one more it ended in another electronic state, and was 55% higher. A barrier that rests on an extended curve is rough. Searching 61 defects again, with three times the random moves, found a lower state at 7 of their 183 stable charges (4%).", "definitions": "Q is the mass-weighted distance along the straight line from the higher charge's minimum (x = 0) to the lower's (x = 1). A charge's relaxation energy is its energy at the other's structure above its own minimum. Its phonon energy is from the cell's curvature along Q about that minimum, and its Huang–Rhys factor counts the phonons in its relaxation. A barrier on the curves is the least classical energy at which the two states meet, with the carrier at its band's edge. Tunnelling or a crossing off the line can make a real activation energy far lower, and a repulsive centre's field adds to it. Marcus's is (released − λ)²/4λ, for the mean relaxation energy λ, where the two are within twofold. A capture is inverted if it releases more than the final charge's relaxation energy. Light's energies are vertical ones, between the level and that band's edge. They're given where they lie in the gap and both charges keep the carrier on the defect, and don't show that it glows. A width is at half height, for a Gaussian. It takes one vibration along the line for all those in the cell, and so is narrower than they would give wherever soft and stiff ones both take part. A cross-section is for direct capture by many phonons alone, into one final structure, and is the coefficient over √(3kT/m), with the density-of-states mass. It leaves out capture through excited or hydrogen-like states, other vibrations, Auger capture and light, so a real one can be far larger. The carrier is taken to be in its band, though many oxides trap holes by themselves. A host's atom between the sites, with an empty site beside it, has sometimes just swung aside by about 1 Å, with its bonds whole. A small v is a vacancy.", "notes_with_values_in_HSE06_unless_they_name_another_method": ["Some of these results are doubtful; see the notes after them."], "band_gap_eV": {"HSE06": 0.79, "DD-r²SCAN": 0.7, "HISS": 1.06, "r²SCAN": 0.45}, "level_above_valence_band_eV": {"HSE06": 0.59, "DD-r²SCAN": 0.56, "HISS": 0.78, "r²SCAN": 0.42}, "distance_between_the_minima_u½Å": {"HSE06": 2.76, "DD-r²SCAN": 2.56, "HISS": 2.59, "r²SCAN": 2.66}, "longest_move_of_an_atom_Å": {"HSE06": 0.14, "DD-r²SCAN": 0.14, "HISS": 0.13, "r²SCAN": 0.22}, "states": [{"charge": -1, "net_spin_μB": 1, "structure_in_HSE06": "One O lies between the sites, with 2 Ge at 1.82 Å. A 4-fold site of Ge is empty, 1.07 Å from the O.", "relaxation_energy_eV": {"HSE06": 0.14, "DD-r²SCAN": 0.12, "HISS": 0.15, "r²SCAN": 0.11}, "phonon_energy_meV": {"HSE06": 12, "DD-r²SCAN": 13, "HISS": 14, "r²SCAN": 12}, "Huang_Rhys_factor": {"HSE06": 11.0, "DD-r²SCAN": 9.6, "HISS": 11.0, "r²SCAN": 8.9}}, {"charge": -2, "net_spin_μB": 0, "structure_in_HSE06": "One O lies between the sites, with 2 Ge at 1.81 Å. A 4-fold site of Ge is empty, 1.21 Å from the O.", "relaxation_energy_eV": {"HSE06": 0.13, "DD-r²SCAN": 0.12, "HISS": 0.14, "r²SCAN": 0.1}, "phonon_energy_meV": {"HSE06": 12, "DD-r²SCAN": 12, "HISS": 13, "r²SCAN": 11}, "Huang_Rhys_factor": {"HSE06": 11.0, "DD-r²SCAN": 9.6, "HISS": 11.0, "r²SCAN": 9.3}}], "electron_capture": {"reaction": "v_Ge–O_i(-1) + e⁻ → v_Ge–O_i(-2)", "centre": "repulsive", "energy_released_eV": {"HSE06": 0.2, "DD-r²SCAN": 0.15, "HISS": 0.28, "r²SCAN": 0.02}, "barrier_on_the_curves_eV": {"HSE06": 0.01, "DD-r²SCAN": 0.0, "HISS": 0.04, "r²SCAN": 0.02}, "Marcus's_barrier_eV": {"HSE06": 0.01, "DD-r²SCAN": 0.0, "HISS": 0.03, "r²SCAN": 0.02}, "emitted_light_eV": {"HSE06": 0.07, "HISS": 0.14}, "its_width_at_0_K_eV": {"HISS": 0.1}, "absorbed_light_that_frees_the_carrier_eV": {"HSE06": 0.33, "DD-r²SCAN": 0.27, "HISS": 0.43, "r²SCAN": 0.13}, "direct_multiphonon_cross_section_at_300_K_cm²": {"HSE06": 1.2e-15, "DD-r²SCAN": 1.1e-15, "HISS": 4.9e-16, "r²SCAN": 2.4e-16}, "its_range_among_the_hybrids_in_decades": 0.4, "in_HSE06": {"coupling_eV_per_u½Å": 0.0093, "coupling_taken_at": "v_Ge–O_i(-2)", "Sommerfeld_factor_at_300_K": 0.17, "coefficient_at_300_K_cm³_per_s": 3e-08, "cross_section_cm²": {"150 K": 7.5e-16, "450 K": 1.3e-15}, "its_activation_energy_near_300_K_eV": 0.01}}, "hole_capture": {"reaction": "v_Ge–O_i(-2) + h⁺ → v_Ge–O_i(-1)", "centre": "attractive", "energy_released_eV": {"HSE06": 0.59, "DD-r²SCAN": 0.56, "HISS": 0.78, "r²SCAN": 0.42}, "barrier_rests_on_an_extended_curve_in": "HSE06, DD-r²SCAN, HISS and r²SCAN", "barrier_on_the_curves_eV": {"HSE06": "0.4 to 0.6, by where the extension begins", "DD-r²SCAN": 0.38, "HISS": 0.75, "r²SCAN": 0.27}, "Marcus's_barrier_eV": {"HSE06": 0.41, "DD-r²SCAN": 0.4, "HISS": 0.7, "r²SCAN": 0.24}, "emitted_light_eV": {"HSE06": 0.46, "DD-r²SCAN": 0.43, "HISS": 0.63, "r²SCAN": 0.32}, "its_width_at_0_K_eV": {"HSE06": 0.09, "DD-r²SCAN": 0.09, "HISS": 0.11, "r²SCAN": 0.08}, "absorbed_light_that_frees_the_carrier_eV": {"HSE06": 0.72, "DD-r²SCAN": 0.67, "HISS": 0.92}, "doubts_on_the_cross_section": "An attractive centre often captures much faster through its hydrogen-like states.", "direct_multiphonon_cross_section_at_300_K_cm²": {"DD-r²SCAN": 1.6e-18, "HISS": 3.8e-23, "r²SCAN": 6e-17}, "its_range_among_the_hybrids_in_decades": 4.6, "in_HSE06": {"coupling_eV_per_u½Å": 0.025, "coupling_taken_at": "v_Ge–O_i(-2)", "Sommerfeld_factor_at_300_K": 5.9}}, "agreement_between_methods": {"the_level_lies": {"in the gap's upper half": "HSE06, DD-r²SCAN, HISS and r²SCAN"}, "the_lower_barrier_on_the_curves_is": {"the electron's": "DD-r²SCAN, HISS and r²SCAN"}, "the_electron's_capture_is": {"inverted": "HSE06, DD-r²SCAN and HISS", "not inverted": "r²SCAN"}, "the_hole's_capture_is": {"inverted": "HSE06, DD-r²SCAN, HISS and r²SCAN"}, "range_of_λ_among_the_hybrids_as_percent_of_its_mean": 19}, "atoms_in_HSE06": {"orbital_that_takes_the_carrier": "By Löwdin's projections at x = 0.5 and one k-point, which can make like atoms differ, it has 21% on Ge4 (mostly p), 20% on Ge3 (mostly p), 5% on Ge5 (mostly p) and 5% on Ge6 (mostly p), and 16% on the half of the atoms that is furthest from the defect.", "bonds_and_near_distances_that_change_most_Å_from_-1_to_-2": ["Ge1–Ge4 3.799 → 3.717", "Ge4–Ge2 3.799 → 3.717", "Ge1–Ge3 3.796 → 3.716", "Ge7–Ge5 2.485 → 2.455", "Ge6–Ge8 2.485 → 2.455", "Ge3–Ge5 2.541 → 2.516", "Ge6–Ge4 2.540 → 2.516", "Ge10–Ge7 2.471 → 2.451", "Ge8–Ge9 2.471 → 2.451"], "shortest_distances_between_a_vacancy's_neighbours_Å": ["Ge–Ge 3.22 → 3.23 (4.00 in the perfect crystal)", "Ge–Ge 3.49 → 3.52 (4.00 in the perfect crystal)", "Ge–Ge 3.80 → 3.72 (4.00 in the perfect crystal)", "Ge–Ge 3.80 → 3.72 (4.00 in the perfect crystal)", "Ge–Ge 3.80 → 3.72 (4.00 in the perfect crystal)", "Ge–Ge 3.80 → 3.72 (4.00 in the perfect crystal)"], "columns": "atom | place at x = 0, in Å from the defect's middle | move to x = 1, in Å | moments at x = 0 and 1, in μB", "nearest_atoms": ["O1 | 0.00 -0.53 0.00 | 0.00 -0.14 0.00 | 0.03 0.00", "Ge1 | -1.23 -1.06 -1.24 | -0.01 -0.01 -0.01 | 0.01 0.00", "Ge2 | 1.24 -1.06 1.23 | 0.01 -0.01 0.01 | 0.01 0.00", "Ge3 | 1.14 1.90 -1.14 | 0.01 -0.13 -0.01 | 0.18 0.00", "Ge4 | -1.14 1.90 1.14 | 0.00 -0.13 0.00 | 0.19 0.00", "Ge5 | 2.69 0.62 -2.69 | 0.05 0.04 -0.05 | 0.06 0.00", "Ge6 | -2.69 0.62 2.69 | -0.05 0.04 0.05 | 0.06 0.00", "Ge7 | 4.18 1.93 -4.18 | 0.04 0.00 -0.04 | 0.03 0.00", "Ge8 | -4.18 1.93 4.18 | -0.04 0.00 0.04 | 0.03 0.00", "Ge9 | -5.62 0.55 5.62 | -0.02 0.00 0.02 | 0.02 0.00", "Ge10 | 5.63 0.55 -5.63 | 0.03 0.00 -0.03 | 0.02 0.00"]}, "curves_in_HSE06": {"columns": "x | Q in u½Å | the cell's energy in eV above its own minimum, of v_Ge–O_i(-1) | of v_Ge–O_i(-2). Brackets mark a point that the curve leaves out, as one charge's electrons are changing their state there or before it, and a dash one that wasn't obtained.", "points": ["-4.44 | -12.23 | 2.697 | –", "-3.07 | -8.45 | 1.356 | –", "-2.02 | -5.58 | 0.605 | (1.081)", "-1.00 | -2.76 | 0.146 | 0.507", "0.00 | 0.00 | 0.000 | 0.127", "0.25 | 0.69 | 0.009 | 0.071", "0.50 | 1.38 | 0.034 | 0.032", "0.75 | 2.07 | 0.077 | 0.008", "1.00 | 2.76 | 0.135 | 0.000", "2.05 | 5.65 | (0.524) | 0.140", "3.17 | 8.75 | (1.083) | 0.602", "4.31 | 11.87 | – | 1.407", "5.47 | 15.08 | – | 2.608"]}, "host_crystal": {"primitive_cell_Å": ["0.0000 2.8289 -2.8289", "-2.8285 -2.8288 0.0000", "0.0000 2.8289 2.8289"], "supercell_matrix": [[3, 6, 3], [3, 0, 3], [3, 0, -3]], "nearest_image_Å": 17, "means_over_directions_in_HSE06": {"optical_permittivity": 15.36, "static_permittivity": 15.4}, "masses_of_one_band_and_valley_in_HSE06": {"electron": {"density_of_states": 0.21, "harmonic_mean": 0.12}, "hole": {"density_of_states": 0.39, "harmonic_mean": 0.077}}}, "notes_on_the_results": {"notes_with_values_in_HSE06_unless_they_name_another_method": ["In HSE06 the range of the hole's barrier includes an extension from a point at which two orbitals seem to mix, which tends to be too high."]}, "run_times": ["HSE06 relaxation and search for lower electronic states in our DFT code, 3 runs (216 atoms): 56 to 89 s each on one H100.", "HSE06 in our DFT code: both charges' relaxations, the points of both curves, and the searches for lower electronic states (216 atoms): 613 s on one H100.", "HSE06 relaxation of the perfect supercell, and band edges in the primitive cell, in our DFT code (216 atoms): 19 s on one H200.", "HSE06 electron–phonon couplings with the band edges in our DFT code (216 atoms): 205 s on one H100.", "DD-r²SCAN in our DFT code: both charges' relaxations, the points of both curves, and the searches for lower electronic states (216 atoms): 923 s on one H100.", "DD-r²SCAN relaxation of the perfect supercell, and band edges in the primitive cell, in our DFT code (216 atoms): 22 s on one H200.", "HISS in our DFT code: both charges' relaxations, the points of both curves, and the searches for lower electronic states (216 atoms): 704 s on one H100.", "HISS relaxation of the perfect supercell, and band edges in the primitive cell, in our DFT code (216 atoms): 33 s on one H200.", "r²SCAN in our DFT code: both charges' relaxations, the points of both curves, and the searches for lower electronic states (216 atoms): 3,858 s on 32 vCPUs (AMD EPYC).", "r²SCAN relaxation of the perfect supercell, and band edges in the primitive cell, in our DFT code (216 atoms): 107 s on 32 vCPUs (AMD EPYC)."]}